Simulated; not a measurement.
{"formula": "La7Ni2Ag", "space_group": "P4/mbm", "property": "electric field gradients and quadrupole couplings", "method": {"name": "r²SCAN", "program": "our DFT code", "known_error": "In our tests on 74 crystals, 83 quadrupole couplings of various elements lay typically 10% from the measured ones, and within 25% four times in five, though small ones can be far off."}, "notes": ["The gradients are for atoms at rest. Vzz is the tensor's principal value of largest size. A coupling is the size of eQVzz/h, for the isotope's tabulated quadrupole moment Q (Stone, IAEA, INDC(NDS)-0833, 2021). A site's number counts its element's sites in the structure's order.", "The gradient at Ni is less sure than the known error says. In our repeats of gradients over 0.3 × 10²¹ V/m² that passed our other checks, our DFT code's and VASP's sizes differed by over a quarter at 17 of 48 sites of Ni and 12 of 44 of Ir, against 4% of all others."], "caution": "Some of these results are doubtful; see the notes after them.", "values": {"sites": {"La1": {"Vzz_1e21_V_per_m2": 14.3, "asymmetry": 0.43, "Vzz_axis": "at right angles to c", "isotope": "139La", "quadrupole_coupling_size_MHz": 71.1, "highest_NQR_line_MHz": 14.9}, "La2": {"Vzz_1e21_V_per_m2": -4.26, "asymmetry": 0.62, "Vzz_axis": "at right angles to c (towards a neighbouring Ni)", "isotope": "139La", "quadrupole_coupling_size_MHz": 21.2, "highest_NQR_line_MHz": 4.37}, "La3": {"Vzz_1e21_V_per_m2": 9.57, "asymmetry": 0.92, "Vzz_axis": "at right angles to c", "isotope": "139La", "quadrupole_coupling_size_MHz": 47.7, "highest_NQR_line_MHz": 9.28}, "Ni": {"Vzz_1e21_V_per_m2": 6.18, "asymmetry": 0.5, "isotope": "61Ni", "quadrupole_coupling_size_MHz": 24.2, "highest_NQR_line_MHz": 12.6}, "Ag": {"Vzz_1e21_V_per_m2": 3.29, "asymmetry": 0.0}}}, "structure": {"cell": {"a": 12.471, "c": 3.805}, "sites": [["La", "2c", 0, 0.5, 0.5], ["La", "4g", 0.1761, 0.6761, 0], ["La", "8j", 0.0642, 0.2102, 0.5], ["Ni", "4g", 0.3714, 0.8714, 0], ["Ag", "2a", 0, 0, 0]], "relaxed_in": "r²SCAN", "starting_structure": "a guess, made by putting other elements into another crystal's structure, and relaxing or resizing it with learned potentials"}, "ground_state": {"method": "r²SCAN", "program": "our DFT code", "energy_above_hull_meV_per_atom": 0, "magnetic_order": "none"}, "notes_on_the_results": {"notes": ["At Ni and Ag, a coarser mesh of k-points may change the gradient by up to a quarter, or by 0.04 × 10²¹ V/m² where it is small.", "Where the asymmetry is near 1, Vzz's sign and axis say little."]}, "run_times": {"this_property": ["Our DFT code, r²SCAN single point with electric field gradients, 2 runs (20 atoms): 23 s (144 k-points) and 38 s (324 k-points) on 16 vCPUs (AMD EPYC)."]}}